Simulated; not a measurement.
{"formula": "HfGeS4", "space_group": "Cmc2_1", "property": "band gap", "method": {"name": "HSE06, without phonons or spin–orbit coupling, but for the values that name the coupling", "program": "dft", "known_error": "In our tests on 150 semiconductors to which it gave 1 to 4 eV, HSE06 missed the measured gap by 0.3 eV on average, and was up to about 1 eV too narrow in ionic ones."}, "notes": ["The change that spin–orbit coupling makes to the gap is from HSE06 made self-consistent with it.", "Coordinates of k are in the reciprocal axes of the conventional cell."], "values": {"band_gap_eV": 1.51, "gap_type": "indirect", "valence_top_at": "zone-boundary point k = (0, 1, 0)", "conduction_bottom_at": "zone-boundary point k = (0, 0, 0.5)", "least_direct_gap_eV": 1.62, "least_direct_gap_at": "zone-boundary point k = (0, 1, 0)", "band_gap_with_spin_orbit_eV": 1.51, "least_direct_gap_with_spin_orbit_eV": 1.62}, "structure": {"cell": {"a": 3.568, "b": 14.445, "c": 10.061}, "sites": [["Hf", "4a", 0, 0.1504, 0], ["Ge", "4a", 0, 0.2812, 0.2068], ["S", "4a", 0, 0.1166, 0.7383], ["S", "4a", 0, 0.2305, 0.4258], ["S", "4a", 0, 0.4076, 0.668], ["S", "4a", 0, 0.4793, 0.4879]], "relaxed_in": "r²SCAN+rVV10", "starting_structure": "a calculated one from the Open Quantum Materials Database"}, "ground_state": {"method": "r²SCAN+rVV10", "program": "dft", "energy_above_hull_meV_per_atom": 84, "band_gap_eV": 1.05, "band_gap_with_spin_orbit_eV": 1.05, "magnetic_order": "none"}, "run_times": {"this_property": ["HSE06 single point with band energies, 2 runs (12 atoms): 21 s (20 k-points, bands at 1 k-point) and 67 s (81 k-points, bands at 3 k-points) on 16 vCPUs (AMD EPYC).", "HSE06+SOC single point with band energies (12 atoms, 20 k-points, bands at 1 k-point): 3.1 min on 16 vCPUs (AMD EPYC).", "Together these used 73 vCPU-minutes."]}}